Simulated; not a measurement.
{"formula": "Y(SeO3)F", "space_group": "P-1", "property": "Bader charges", "method": {"name": "r²SCAN, with Bader's analysis of the density", "program": "our DFT code", "known_error": "In our tests on over 100 crystals, our DFT code's and VASP's mean charges of an element differed by 0.01 e in the median, and by about 0.3 e at most, in perchlorates, where our DFT code's match a calculation with all the electrons."}, "notes": ["Sites are numbered by element in the order of the structure's list, and are given only where an element's atoms differ by 0.05 e or more.", "A Bader charge is not an oxidation state: in a salt it's usually smaller, and in an alloy it also counts how the atoms share the space.", "Our own script averages the atoms' charges, and gives any maximum of the density on a bond between two like atoms of a non-metal or metalloid to those atoms.", "The remaining notes are on the crystal's structure and ground state.", "The gap in r²SCAN is typically 20 to 30% too narrow, by our tests."], "caution": "The crystal's structure or ground state is in some doubt; see the notes after the results.", "values": {"mean_charges_e": {"Y": 2.36, "Se": 2.11, "O": -1.22, "F": -0.82}, "charges_of_unlike_sites_e": {"O1": -1.23, "O2": -1.18, "O3": -1.24}, "mean_basin_volumes_Å3": {"Y": 12.3, "Se": 17.5, "O": 16.6, "F": 17.8}}, "structure": {"cell": {"a": 4.366, "b": 6.53, "c": 6.958, "alpha": 92.4, "beta": 95.03, "gamma": 96.49}, "sites": [["Y", "2i", 0.0414, 0.1359, 0.2573], ["Se", "2i", 0.18, 0.3554, 0.7783], ["O", "2i", -0.0075, 0.817, 0.0713], ["O", "2i", 0.0889, 0.4867, 0.2695], ["O", "2i", 0.1167, 0.177, 0.5857], ["F", "2i", 0.4583, 0.8422, 0.7589]], "relaxed_in": "r²SCAN", "starting_structure": "a calculated one from the Open Quantum Materials Database"}, "ground_state": {"method": "r²SCAN", "program": "our DFT code", "energy_above_hull_meV_per_atom": 10, "magnetic_order": "none"}, "notes_on_the_results": {"notes": ["The remaining notes are on the crystal's structure and ground state.", "Another structure of this formula, one from the Materials Project in space group P2_1/c, lies 7 meV per atom below the crystal."]}, "run_times": {"this_property": ["Our DFT code, r²SCAN single point with Bader charges (12 atoms, 216 k-points): 11 s on 16 vCPUs (AMD EPYC)."]}}